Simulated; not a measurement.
{"formula": "Na2VO(P2O7)", "space_group": "P4bm", "property": "electronic permittivity and Born charges", "method": {"name": "HSE06 perturbation theory, with the ions held, on the structure from r²SCAN+U (U = 1 eV on V), in its magnetic order", "program": "dft", "known_error": "In our tests of HSE06 on 15 magnetic insulators, beside four in which it gave no value or didn't finish, the electronic permittivity was typically 6% from the measured one, and no crystal's mean error was much over 10%, except in two compounds of Eu, whose values were 20 and 51% too high."}, "notes": ["The indices and the reflectance, at normal incidence, hold well below the gap and above the vibrations, and the polarisability is by Clausius and Mossotti's relation. A single permittivity is a mean over directions, and the single index and the reflectance follow from the mean electronic permittivity. The principal indices are listed lowest first, and the birefringence is their spread.", "Tensors have x along a and y in the plane of a and b, and a Born tensor is that of the atom at its site's listed position, with a row for each direction of the field. An element's sites are numbered in the structure's order.", "The remaining notes are on the crystal's structure and ground state.", "A real form can lie above another if it is made at high pressure or temperature. DFT can also misrank two forms, as r²SCAN puts rutile above anatase, and hcp Co above bcc.", "r²SCAN+U can choose the wrong magnetic order, or give one to a crystal that really has none.", "A U can give moments to a compound with one d electron that really has none, as it does the metal SrVO₃, and VO₂, whose ions really pair."], "caution": "Some of these results are doubtful; see the notes after them.", "structure": {"cell": {"a": 8.251, "c": 4.88}, "sites": [["Na", "4c", 0.1744, 0.6744, 0], ["V", "2a", 0, 0, 0.4469], ["P", "4c", 0.3707, 0.8707, 0.4607], ["O", "2a", 0, 0, 0.7727], ["O", "2b", 0.5, 0, 0.3385], ["O", "4c", 0.3719, 0.8719, 0.7658], ["O", "8d", 0.0772, 0.2127, 0.3236]], "relaxed_in": "r²SCAN+U (U = 1 eV on V)", "starting_structure": "a calculated one from the Materials Project"}, "values": {"electronic_permittivity": 2.53, "refractive_index": 1.59, "principal_refractive_indices": [1.551, 1.61, 1.61], "birefringence": 0.06, "reflectance_below_the_gap": 0.052, "electronic_polarisability_Å3_per_formula_unit": 13.4, "electronic_permittivity_tensor": [[2.59, 0, 0], [0, 2.59, 0], [0, 0, 2.4]], "born_charges_e": [{"site": "Na", "mean": 1.2, "tensor": [[1.15, 0.04, 0.01], [0.04, 1.15, 0.01], [0, 0, 1.3]]}, {"site": "V", "mean": 3.34, "tensor": [[3.69, 0, 0], [0, 3.69, 0], [0, 0, 2.64]]}, {"site": "P", "mean": 3.54, "tensor": [[3.98, -0.11, 0.07], [-0.11, 3.98, 0.07], [0.03, 0.03, 2.64]]}, {"site": "O1", "mean": -1.1, "tensor": [[-0.71, 0, 0], [0, -0.71, 0], [0, 0, -1.89]]}, {"site": "O2", "mean": -1.87, "tensor": [[-2.27, -1.23, 0], [-1.23, -2.27, 0], [0, 0, -1.08]]}, {"site": "O3", "mean": -1.34, "tensor": [[-1.19, 0, 0.01], [0, -1.19, 0.01], [-0.01, -0.01, -1.64]]}, {"site": "O4", "mean": -1.79, "tensor": [[-1.32, -0.68, -0.04], [-0.68, -2.97, -0.24], [0, -0.04, -1.07]]}]}, "ground_state": {"method": "r²SCAN+U", "program": "dft", "energy_above_hull_meV_per_atom": 48, "magnetic_order": "antiferromagnetic"}, "notes_on_the_results": {"notes": ["The structure's stability wasn't tested in HSE06. In r²SCAN+U a vibration at Γ is imaginary, at 38i cm⁻¹.", "The remaining notes are on the crystal's structure and ground state.", "Another structure of this formula, one from the Materials Project in space group P2_1/c, lies 38 meV per atom below the crystal."]}, "run_times": {"this_property": ["HSE06 single point (26 atoms, 16 k-points, spin-polarised): 88 s on 16 vCPUs (AMD EPYC).", "HSE06 DFPT permittivity and Born charges with their ground state (26 atoms, 16 k-points, further k-points of its own for the field's response, spin-polarised): 7.1 min on 32 vCPUs (Intel Xeon).", "Together these used 4.2 vCPU-hours."]}}